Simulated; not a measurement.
{"formula": "KMgF3", "space_group": "Pm-3m", "property": "the electronic and static permittivities, Born charges and optical vibrations at Γ", "method": {"name": "the dielectric response, starting from the crystal as relaxed in r²SCANh", "program": "our DFT code", "run_in": "r²SCANh", "as_run": ["Our DFT code calculated the response to a field and the vibrations at Γ by perturbation theory in r²SCANh, for the relaxed crystal."], "by_quantity": ["birefringence: r²SCANh, of the electrons alone, at long wavelengths; in size", "refractive index: r²SCANh, of the electrons alone, at long wavelengths"], "in_general": "Perturbation theory gives the electronic permittivity and, except in most magnets, the Born charges. Where it can't take the ground state's functional, another stands in. Harmonic vibrations give the ions' part. Against measurements, r²SCAN's electronic permittivity was typically 5% off (HSE06's 2%), at worst 31% high or 66% low, and the top frequency 3%. Across 120 crystals, r²SCAN's static permittivity was typically 4% off below 20, and 21% above. Our DFT code gives the electrons' response and force constants. A repeat uses VASP. Our own scripts take slopes where runs give only forces or Berry phases, impose symmetry and sum rules, find the modes, and apply Gonze and Lee's formulas."}, "notes": ["Our DFT code calculated the response to a field and the vibrations at Γ by perturbation theory in r²SCANh, for the relaxed crystal."], "values": {"electronic_permittivity": 2.0, "static_permittivity": 6.1, "refractive_index": 1.414, "birefringence": 0, "lowest_optical_vibration_at_Γ_in_cm⁻¹": 160, "highest_vibration_at_Γ_without_the_longitudinal_shift_in_cm⁻¹": 478, "highest_vibration_at_Γ_with_the_longitudinal_shift_in_cm⁻¹": 572}, "structure": {"cell": {"a": 3.971}, "sites": [["K", "1a", 0, 0, 0], ["Mg", "1b", 0.5, 0.5, 0.5], ["F", "3c", 0, 0.5, 0.5]], "relaxed_in": "r²SCANh", "starting_structure": "a measured one from the Crystallography Open Database"}, "notes_on_the_results": {"notes": ["Electronic permittivity ε∞, with the ions held: 2.00. Well below the gap and above the vibrations, the mean gives a refractive index of 1.414.", "Born charges in e, as means over directions: K +1.17, Mg +2.01, F −1.06.", "Static permittivity, with the ions free and the cell held: 6.07. Of the 4.07 that the ions add to the mean, 2.25 comes from the vibration at 160 cm⁻¹ (kinetic energy 67% K and 27% F), 1.24 from that at 297 cm⁻¹ (56% F and 43% Mg) and 0.58 from that at 478 cm⁻¹ (69% F and 31% Mg). The polar vibrations' mean frequency, weighted by what each adds and taken over inverse squares, is 198 cm⁻¹.", "Optical vibrations at Γ, without the longitudinal shift, in cm⁻¹: 160* (×3), 198 (×3), 297* (×3), 478* (×3). Those marked * are infrared-active. The lowest one's kinetic energy is 67% K and 27% F, and the highest one's 69% F and 31% Mg. With the field that a long polar wave brings, the highest frequency in any direction is 572 cm⁻¹, and that vibration's kinetic energy is 51% F and 47% Mg."]}, "run_times": {"this_calculation": ["Our DFT code, r²SCANh DFPT Γ-point phonons with their ground state (5 atoms, 128 k-points): 44 s on 16 vCPUs (AMD EPYC).", "Our DFT code, r²SCANh single point (5 atoms, 54 k-points): 3 s on 16 vCPUs (AMD EPYC).", "Our DFT code, r²SCANh DFPT permittivity and Born charges with their ground state (5 atoms, 54 k-points): 8 s on 16 vCPUs (AMD EPYC).", "Together these used 15 vCPU-minutes."]}}